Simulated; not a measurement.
{"formula": "Ra2NiF6", "space_group": "I4/mmm", "property": "effective masses", "method": {"name": "r²SCAN+U without spin–orbit coupling or phonons, as the bare bands' conductivity masses, averaged over each edge's carriers at 300 K", "program": "The DFT code and BoltzTraP2 26.3.1"}, "notes": ["A carrier's mass is the harmonic mean over directions.", "The distance to the next band is the least at one k-point, among the states within 0.1 eV of the edge.", "Spin–orbit coupling on its heavy atoms can change the masses markedly.", "The moments are held in their order, which a real crystal may have lost at 300 K. Another order, even of nearly the same energy, can halve or double a heavy mass.", "Values are capped at 50 mₑ. A heavier mass is only rough, and the interpolation's noise can make it far too light.", "These masses can depend strongly on the U, and with the same U two codes differed by a quarter in one of our tests. Real carriers in such a crystal may hop as small polarons, which are left out.", "The remaining notes are on the crystal's structure and ground state.", "Rough estimates, from structures that learned potentials relaxed, put some other structures of this formula higher, and DFT didn't calculate them.", "Nearly all the compounds of Ra from which the hull is built are copies of like elements' compounds, so a missing competing phase is likelier than usual.", "In our tests on five chlorides and bromides, the gap in r²SCAN with a U was up to 1.5 eV too narrow. We have tested no fluoride, whose gap may be several eV too narrow.", "r²SCAN+U can choose the wrong magnetic order, or give one to a crystal that really has none."], "caution": "Some of these results are doubtful; see the notes after them.", "structure": {"cell": {"a": 4.145, "c": 16.558}, "sites": [["Ra", "4e", 0, 0, 0.3523], ["Ni", "2a", 0, 0, 0], ["F", "4c", 0, 0.5, 0], ["F", "4d", 0, 0.5, 0.25], ["F", "4e", 0, 0, 0.117]], "relaxed_in": "r²SCAN+U (U = 2.4 eV on Ni)", "starting_structure": "a guess, made by putting other elements into another crystal's structure, with its cell estimated from like compounds, by learned potentials and a fit to DFT's volumes"}, "values": {"electron_mass_mₑ": 7.1, "electron_masses_by_direction_mₑ": {"in the ab plane": 4.7, "along c": "over 50"}, "electron_density_of_states_mass_mₑ": 8.0, "effective_density_of_conduction_states_at_300_K_per_cm3": 5.6e+20, "distance_to_the_next_conduction_band_of_its_spin_eV": 0.4, "hole_mass_mₑ": 16, "hole_masses_by_direction_mₑ": {"in the ab plane": 12, "along c": "over 50"}, "hole_density_of_states_mass_mₑ": 14, "effective_density_of_valence_states_at_300_K_per_cm3": 1.3e+21, "distance_to_the_next_valence_band_of_its_spin_eV": 0.0}, "ground_state": {"method": "r²SCAN+U", "program": "dft", "energy_above_hull_meV_per_atom": 0, "magnetic_order": "antiferromagnetic"}, "notes_on_the_results": {"notes": ["Electrons: 4.72 mₑ in the ab plane and 74000 along c, with a harmonic mean of 7.08. Their density-of-states mass, with all bands and valleys, is 7.96 mₑ. At the edge's own wavevector, the next band of its spin lies 0.58 eV higher. Among the states within 0.1 eV of the edge, that vertical distance falls to about 0.40 eV.", "Holes: 11.9 mₑ in the ab plane and 55 along c, with a harmonic mean of 16.1. Their density-of-states mass, with all bands and valleys, is 14.2 mₑ. At the edge's own wavevector, the next band of its spin lies 0.07 eV lower. Among the states within 0.1 eV of the edge, that vertical distance falls to zero.", "The magnetic cell is twice as large as the crystal's primitive cell. That folds the bands, so the next band can be the same one, brought from another wavevector."], "on_the_method": {"known_error": "We have no test on magnets or on bands as narrow as its electrons' and holes', whose masses depend strongly on the functional and the U, and whose real carriers often hop as small polarons."}}, "run_times": {"this_property": ["r²SCAN+U single point with band energies, 6 runs (18 atoms, 160 k-points, spin-polarised): from 29 s (bands at 1 k-point) to 2.3 min (bands at 320 k-points) on 16 vCPUs (Intel Xeon), summing to 7.9 min.", "BoltzTraP2, band interpolation and Boltzmann transport (18 atoms, 12 bands, 281 irreducible k-points): 5 s on 4 vCPUs (AMD EPYC).", "Together these used 2.1 vCPU-hours."]}}